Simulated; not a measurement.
{"formula": "LaSc3(BO3)4", "space_group": "C2/c", "property": "electric field gradients and quadrupole couplings", "method": {"name": "r²SCAN", "program": "dft", "known_error": "In our tests on 74 crystals, 83 quadrupole couplings of various elements lay typically 10% from the measured ones, and within 25% four times in five, though small ones can be far off."}, "notes": ["The gradients are for atoms at rest. Vzz is the tensor's principal value of largest size. A coupling is the size of eQVzz/h, for the isotope's tabulated quadrupole moment Q (Stone, IAEA, INDC(NDS)-0833, 2021). A site's number counts its element's sites in the structure's order.", "The remaining notes are on the crystal's structure and ground state.", "The gap in r²SCAN is typically 20 to 30% too narrow, by our tests."], "caution": "Some of these results are doubtful; see the notes after them.", "values": {"sites": {"La": {"Vzz_1e21_V_per_m2": -6.59, "asymmetry": 0.51, "isotope": "139La", "quadrupole_coupling_size_MHz": 32.8, "highest_NQR_line_MHz": 6.84}, "Sc1": {"Vzz_1e21_V_per_m2": -1.96, "asymmetry": 0.34, "isotope": "45Sc", "quadrupole_coupling_size_MHz": 10.4, "highest_NQR_line_MHz": 2.21}, "Sc2": {"Vzz_1e21_V_per_m2": 2.18, "asymmetry": 0.73, "isotope": "45Sc", "quadrupole_coupling_size_MHz": 11.6, "highest_NQR_line_MHz": 2.34}, "B1": {"Vzz_1e21_V_per_m2": 2.75, "asymmetry": 0.07, "Vzz_axis": "at 88° to its shortest bond (to O)", "isotope": "11B", "quadrupole_coupling_size_MHz": 2.69, "highest_NQR_line_MHz": 1.35}, "B2": {"Vzz_1e21_V_per_m2": 2.77, "asymmetry": 0.04, "Vzz_axis": "at 89° to its shortest bond (to O)", "isotope": "11B", "quadrupole_coupling_size_MHz": 2.72, "highest_NQR_line_MHz": 1.36}, "O1": {"Vzz_1e21_V_per_m2": -5.5, "asymmetry": 0.83, "isotope": "17O", "quadrupole_coupling_size_MHz": 3.4, "highest_NQR_line_MHz": 0.925}, "O2": {"Vzz_1e21_V_per_m2": -5.49, "asymmetry": 0.89, "isotope": "17O", "quadrupole_coupling_size_MHz": 3.4, "highest_NQR_line_MHz": 0.914}, "O3": {"Vzz_1e21_V_per_m2": -6.25, "asymmetry": 0.84, "isotope": "17O", "quadrupole_coupling_size_MHz": 3.87, "highest_NQR_line_MHz": 1.05}, "O4": {"Vzz_1e21_V_per_m2": -5.36, "asymmetry": 0.96, "isotope": "17O", "quadrupole_coupling_size_MHz": 3.32, "highest_NQR_line_MHz": 0.883}, "O5": {"Vzz_1e21_V_per_m2": -5.52, "asymmetry": 0.92, "isotope": "17O", "quadrupole_coupling_size_MHz": 3.42, "highest_NQR_line_MHz": 0.917}, "O6": {"Vzz_1e21_V_per_m2": -5.68, "asymmetry": 0.94, "isotope": "17O", "quadrupole_coupling_size_MHz": 3.52, "highest_NQR_line_MHz": 0.939}}}, "structure": {"cell": {"a": 7.732, "b": 9.886, "c": 12.071, "beta": 105.33}, "sites": [["La", "4e", 0, 0.0372, 0.25], ["Sc", "4e", 0, 0.575, 0.25], ["Sc", "8f", 0.0487, 0.2509, 0.5258], ["B", "8f", 0.2014, 0.3056, 0.2258], ["B", "8f", 0.246, 0.025, 0.0002], ["O", "8f", 0.0684, 0.24, 0.1468], ["O", "8f", 0.0994, 0.0922, 0.9334], ["O", "8f", 0.11, 0.4062, 0.9313], ["O", "8f", 0.1634, 0.2716, 0.7061], ["O", "8f", 0.2025, 0.4428, 0.2417], ["O", "8f", 0.245, 0.1145, 0.4934]], "relaxed_in": "r²SCAN", "starting_structure": "a measured one from the Crystallography Open Database"}, "ground_state": {"method": "r²SCAN", "program": "dft", "energy_above_hull_meV_per_atom": 0, "magnetic_order": "none"}, "notes_on_the_results": {"notes": ["By Löwdin's projections, B1's p orbital along the axis of Vzz holds 0.52 electrons, and the two across it 0.64 each on average; B2's p orbital along the axis of Vzz holds 0.51 electrons, and the two across it 0.64 each on average. These counts move charge from anions to cations, so they compare only between sites with like neighbours, and to about 0.03 electron. In our tests an imbalance of under 0.2 electron followed the gradient poorly.", "Where the asymmetry is near 1, Vzz's sign and axis say little."]}, "run_times": {"this_property": ["r²SCAN single point with electric field gradients (40 atoms, 96 k-points): 15 s on 16 vCPUs (AMD EPYC).", "r²SCAN single point (40 atoms, 96 k-points): 25 s on 16 vCPUs (AMD EPYC).", "Together these used 11 vCPU-minutes."]}}